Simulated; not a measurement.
{"formula": "Y3ONS2", "space_group": "C2/m", "property": "point defect", "of": {"defect": "N vacancy"}, "method": {"name": "DD-RSH-CAM supercell at one k-point, with the atoms held where r²SCAN left them after a search in PBEsol, and corrected for its size", "program": "VASP 6.6.1, with our DFT code for the band gap and the permittivities, and pydefect 0.10.1 for the correction", "known_error": "Seven anion vacancies' levels were 0.2 eV from measured ones on average."}, "notes": ["Charges from +3 to +1 were calculated, in a supercell of 56 atoms whose images lie 9.5 Å apart. There, at one mean-value k-point, away from Γ, VASP relaxed six defect structures with PBEsol, and then, with r²SCAN, the best at each charge that the defect held. A relaxation stops, often at its first step in the second functional, once it is predicted to gain under 4 meV more in the first or 8 meV in the second, and that gain is counted. One that runs out of steps may have up to 50 meV left. The size correction (after Kumagai and Oba) uses a static permittivity of 12.4 to 14.9 by axis.", "In our tests on nine oxides of Zn, Cd or main-group metals, DD-RSH-CAM's gap was always wider than the measured one, by 0.7 eV on average. So this gap may be too wide, and levels may lie nearer one edge or both than is given.", "The remaining notes are on the crystal's structure and ground state.", "The gap in r²SCAN is typically 20 to 30% too narrow, by our tests."], "caution": "Some of these results are doubtful; see the notes after them.", "values": {"host_band_gap_eV": 3.81, "stable_charges": [3, 2, 1, 0], "further_charges_may_be_stable": true, "transition_levels": [{"charges": "+3/+2", "above_valence_band_eV": 1.58, "below_conduction_band_eV": 2.22}, {"charges": "+2/+1", "above_valence_band_eV": 2.4, "below_conduction_band_eV": 1.41}, {"charges": "+1/0", "above_valence_band_eV": null, "below_conduction_band_eV": null}]}, "structure": {"cell": {"a": 15.134, "b": 3.825, "c": 9.522, "beta": 99.54}, "sites": [["Y", "4i", 0.0524, 0, 0.2625], ["Y", "4i", 0.1967, 0, 0.672], ["Y", "4i", 0.3895, 0, 0.0555], ["O", "4i", 0.4599, 0, 0.8613], ["N", "4i", 0.0951, 0, 0.8055], ["S", "4i", 0.2152, 0, 0.1519], ["S", "4i", 0.3648, 0, 0.5302]], "relaxed_in": "r²SCAN", "starting_structure": "a calculated one, made by putting other elements into a structure from the Materials Project or the Crystallography Open Database and relaxing it with the learned potential PET-OMat"}, "ground_state": {"method": "r²SCAN", "program": "our DFT code", "energy_above_hull_meV_per_atom": 7, "magnetic_order": "none"}, "notes_on_the_results": {"notes": ["VASP then ran DD-RSH-CAM on three of the defect's structures and on the perfect cell, with the atoms held. Those are the states that were stable in r²SCAN or might become so, and the hybrid hasn't tested any other charge. The valence-band top is the perfect cell's highest level, moved by r²SCAN's step from its k-point to the true top, and the gap of 3.8 eV is DD-RSH-CAM's by our DFT code. DD-RSH-CAM's share of exact exchange falls from 100% at short range to 18% at long range, which is the inverse of the crystal's electronic permittivity, and is half way between at 0.4 Å.", "As the Fermi level rises through the gap, the defect's charge goes from +3 to +2, then +1, then 0. (+3/+2) lies 1.58 eV above the valence-band top and 2.22 eV below the conduction-band bottom. (+2/+1) lies 2.40 eV above the valence-band top and 1.41 eV below the conduction-band bottom. (+1/0) isn't settled: at a charge of 0, its electron might trap itself in so polar a crystal, and no distortion that would trap it was calculated. It isn't known whether the defect can turn negative.", "Counting from the valence-band top, the study from r²SCAN's energies, in HSE06's gap of 3.2 eV, has (+3/+2) at 1.17 eV; (+2/+1) at 2.02 eV; (+1/0) not settled. That puts (+3/+2) 2.07 eV and (+2/+1) 1.21 eV below HSE06's conduction-band bottom.", "At a charge of +3, its 4 nearest Y (at first 2.15 to 2.32 Å away) move by 0.3 to 0.6 Å outwards. At a charge of +2, with one unpaired electron and 82% of the atoms' spin on four Y, its 4 nearest Y (at first 2.15 to 2.32 Å away) move by 0.2 to 0.4 Å outwards. At a charge of +1, its 4 nearest Y (at first 2.15 to 2.32 Å away) move about 0.15 Å outwards."]}, "run_times": {"this_property": ["Our DFT code, r²SCAN DFPT permittivity and Born charges with their ground state (14 atoms, 60 k-points, further k-points of its own for the field's response): 26 s on 16 vCPUs (Intel Xeon).", "Our DFT code, RPA@r²SCAN dielectric matrix at one q-point with its ground state (14 atoms, 3 k-points, 1,134 empty bands, 150 eV screening cutoff): 13 s on 16 vCPUs (AMD EPYC).", "Our DFT code, DD-RSH-CAM single point (14 atoms, 36 k-points): 79 s on 16 vCPUs (AMD EPYC).", "Our DFT code, DD-RSH-CAM's screened stand-in single point with band energies (14 atoms, 36 k-points, bands at 3 k-points): 68 s on 16 vCPUs (AMD EPYC).", "Our DFT code, r²SCAN single point (14 atoms, 36 k-points): 8 s on 4 vCPUs (AMD EPYC).", "Our DFT code, HSE06 single point with band energies (14 atoms, 36 k-points, bands at 3 k-points): 80 s on 16 vCPUs (AMD EPYC).", "Our DFT code, r²SCAN single point with band energies (14 atoms, 81 k-points, bands at 4 k-points): 13 s on 4 vCPUs (AMD EPYC).", "Our DFT code, r²SCAN DFPT Γ-point phonons, permittivity and Born charges with their ground state (14 atoms, 60 k-points, further k-points of its own for the field's response): 60 s on 16 vCPUs (AMD EPYC).", "pydefect, finite-size charge corrections, 12 runs: 2 to 4 s each on 4 vCPUs, summing to 35 s.", "Its runs, timed or not, include those on the perfect crystal, and the semilocal search for the defect's structures."]}}